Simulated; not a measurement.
{"material": "amorphous SiO₂/largely crystalline HfO₂ with an oxide layer of 75% Sc and 25% La", "family": "dipole layers between amorphous silica and largely crystalline hafnia", "design": {"dopant": "La", "codopant": "Sc", "share": 75}, "added_cations_1e14_per_cm2": {"La": 1.81, "Sc": 5.44}, "method": "Learned potentials made this structure. NEP89 quenched the two films, and PET-MAD relaxed them, and then, with every mass set to 25 u, melted the middle of the stack at 5000 K, held it at 3200 K for 4.5 ps, cooled it to 1400 K in 9 ps and then to 100 K, and relaxed it. r²SCAN at 500 eV (PAW, Γ point, dipole correction) then relaxed it for up to 12 steps, towards 0.12 eV/Å. Atoms tagged 0 stayed where the potentials put them, and those tagged 2 moved as one body. The undoped stacks' and crystalline oxides' values were calculated beforehand in the DFT code, with the same PAW files. A threshold shift is the vacuum step of a blank, which is the same stack with a layer of HfO₂, less this stack's.", "check_against_measurements": "This method missed its check: for six elements, differences between mean shifts were 0.32 V off, where 0.25 was allowed and predicting no change gives 0.44. That supports a large change's direction, and not its size. The other quantities are unchecked. Measured with Sc alone, in other stacks: −0.05 V for a whole film of its oxide, with fixed charge taken out (Adachi et al., ECS Transactions 11(4), 157, 2007).", "limits": "There is no silicon channel, gate metal or fixed charge, and the layer was put at the interface by hand. The potentials have no explicit long-range electrostatics. PET-MAD's energies favour large dipoles more than r²SCAN's do, so it probably exaggerates differences between layers. The slab's free faces can set its gap. The melt's height is fixed by an assumed volume for each oxide, which the added thickness mostly repeats.", "note": "This is one small glass. Its step scatters from glass to glass by 0.6 to 1.2 V, depending on the layer, so only the mean of many is a prediction. A state's shares are as the DFT code divides it among the atoms, and another division would give other shares.", "zero_of_the_shifts": "The blank only adds HfO₂ to HfO₂, which should shift nothing, yet its vacuum step lies 0.26 ± 0.05 V from that of the stack with no layer, for an unknown cause. So the zero of these shifts is unsure by about that much, and those from the blank were mostly more negative than the measured ones.", "threshold_shift_of_all_cells_V": {"mean": -0.344, "standard_error": 0.061, "cells": 128, "mean_from_the_stack_with_no_layer": -0.079}, "r2SCAN": {"vacuum_step_hafnia_less_silica_eV": -2.282, "slab_gap_eV": 4.07, "highest_filled_state_shares": {"O": 0.95, "Si": 0.03, "Hf": 0.0, "Sc": 0.0, "La": 0.02}, "lowest_empty_state_shares": {"O": 0.4, "Si": 0.0, "Hf": 0.57, "Sc": 0.02, "La": 0.0}, "threshold_shift_V": 0.917, "largest_force_left_eV_per_angstrom": 0.112, "dopants": {"La": {"effective_coordination_number": 3.82, "oxygen_bond_angstrom": 2.326, "share_of_its_oxygens_on_Si": 0.7, "share_of_its_oxygens_on_Hf": 0.2}, "Sc": {"effective_coordination_number": 4.94, "oxygen_bond_angstrom": 2.084, "share_of_its_oxygens_on_Si": 0.43, "share_of_its_oxygens_on_Hf": 0.52}}, "Si_O_Si_bridges": 40, "oxygens_on_one_Si": 16, "O_O_bonds": 0}, "structure_from_the_learned_potentials": {"cell_angstrom": [10.5, 10.5, 29.0], "elements": "O O O O O Si Si O Si Si Si Si O O O O O O Si O O O Si O Si Si O Si Si O O O O O O Si O O O O Si O O O O Si Si Si O O O Si Si Si O O O O O O O Si O O O Si O O Si Si O O Hf O O O Hf Hf O O O O Hf O O Hf O O Hf O Hf O O O Hf O O O O O Hf Hf O O O O O O O Hf O O O O O O O Hf Hf Hf Hf O O O O O Hf O O Hf Hf O O Hf Hf O O Hf Hf O Hf Hf O O O O O Sc Sc O Sc O La O O O O O Sc O Sc O Sc La", "tags": "00011101110100101100001110110011101000110001010010101100001001111000111112211211212111211122221112222112222221121112112221112222221211211211122111111111111111111111", "positions_angstrom": [[0.65, 7.372, 8.749], [7.923, 1.244, 8.977], [8.606, 9.774, 5.964], [1.704, 3.002, 13.876], [3.066, 0.147, 10.96], [7.667, 6.942, 10.164], [7.054, 9.508, 6.407], [6.384, 7.565, 10.916], [7.884, 2.846, 9.294], [5.043, 7.486, 11.865], [3.577, 5.791, 7.339], [5.082, 10.166, 13.634], [9.646, 9.429, 8.272], [1.666, 3.479, 5.412], [8.958, 7.921, 10.257], [0.365, 2.667, 7.51], [9.116, 4.203, 13.051], [2.53, 4.78, 15.658], [6.63, 6.561, 7.142], [2.725, 1.775, 7.034], [2.504, 6.864, 6.74], [7.392, 6.573, 8.587], [10.477, 8.655, 14.885], [0.746, 1.042, 11.722], [5.445, 3.661, 10.902], [6.426, 0.661, 8.715], [5.55, 0.432, 10.047], [8.143, 4.207, 11.754], [10.016, 9.482, 6.704], [9.395, 3.806, 5.64], [8.755, 3.192, 10.613], [8.159, 5.653, 11.026], [6.42, 10.157, 14.571], [0.58, 0.2, 6.521], [4.677, 5.022, 10.632], [1.262, 1.297, 7.524], [8.175, 3.65, 7.953], [7.003, 2.709, 5.713], [6.356, 3.282, 9.626], [3.756, 7.283, 10.848], [0.353, 3.848, 6.364], [1.536, 0.612, 8.952], [5.041, 6.431, 7.431], [8.913, 9.142, 14.934], [3.737, 4.37, 6.593], [1.244, 4.901, 16.654], [5.783, 1.675, 6.022], [3.136, 2.977, 6.028], [6.581, 3.801, 12.099], [4.432, 2.27, 5.295], [0.961, 9.992, 14.901], [7.929, 3.869, 6.366], [3.251, 5.782, 10.363], [1.481, 0.205, 10.549], [6.676, 9.743, 7.98], [6.801, 7.912, 6.237], [5.627, 1.62, 7.657], [6.175, 0.134, 5.581], [5.053, 0.904, 12.622], [0.434, 5.36, 6.98], [0.163, 8.031, 6.287], [10.239, 8.506, 9.471], [0.708, 9.267, 10.513], [5.126, 6.422, 13.076], [3.515, 8.332, 16.413], [0.928, 6.899, 7.193], [2.892, 5.455, 8.771], [7.207, 5.324, 6.255], [4.45, 0.955, 11.119], [2.936, 3.252, 14.918], [2.02, 5.35, 11.302], [6.582, 0.355, 17.249], [10.325, 2.343, 18.483], [1.56, 0.043, 21.692], [10.305, 8.148, 23.702], [4.991, 6.133, 18.072], [6.871, 7.64, 18.51], [3.308, 1.46, 22.175], [1.615, 8.812, 18.081], [10.294, 1.192, 20.103], [6.809, 0.09, 23.646], [8.772, 3.578, 17.913], [10.306, 6.708, 22.178], [3.146, 6.387, 20.001], [3.228, 3.836, 19.557], [8.59, 4.976, 19.511], [5.056, 7.823, 21.888], [3.348, 9.111, 19.89], [1.63, 10.226, 19.635], [4.009, 0.348, 17.706], [5.057, 9.296, 23.277], [8.568, 5.294, 21.692], [3.307, 0.09, 23.648], [8.554, 7.82, 21.89], [3.249, 2.24, 18.1], [3.346, 1.203, 19.999], [5.083, 3.109, 17.969], [6.803, 8.149, 23.705], [5.057, 2.574, 21.885], [6.808, 5.339, 23.647], [5.057, 4.046, 23.275], [1.574, 5.008, 19.655], [7.649, 5.46, 15.141], [10.31, 5.339, 23.652], [3.307, 5.341, 23.65], [3.308, 8.15, 23.703], [8.568, 0.043, 21.692], [1.559, 5.293, 21.693], [10.309, 0.088, 23.65], [10.325, 7.762, 18.354], [8.567, 8.791, 18.11], [8.557, 2.572, 21.89], [1.48, 6.108, 17.791], [10.334, 9.201, 19.825], [6.888, 3.856, 19.543], [1.556, 7.821, 21.891], [8.581, 6.34, 17.951], [3.399, 7.684, 18.344], [3.306, 6.711, 22.177], [6.805, 6.71, 22.178], [1.557, 9.296, 23.278], [6.857, 6.322, 20.039], [8.88, 1.037, 17.929], [10.425, 4.815, 15.753], [5.062, 0.047, 21.692], [10.309, 2.899, 23.699], [8.558, 9.294, 23.277], [6.805, 2.9, 23.701], [1.56, 2.571, 21.888], [1.56, 4.045, 23.277], [8.527, 10.28, 19.566], [3.309, 2.899, 23.702], [6.854, 9.139, 19.947], [5.084, 4.788, 19.522], [6.806, 1.462, 22.176], [10.374, 6.434, 19.954], [10.422, 7.753, 16.29], [8.56, 4.045, 23.277], [5.078, 10.314, 19.562], [6.785, 1.184, 19.87], [7.02, 2.321, 17.946], [10.308, 1.458, 22.175], [5.058, 5.296, 21.691], [10.355, 3.874, 19.881], [6.598, 7.771, 16.389], [4.899, 8.903, 12.649], [7.316, 2.529, 15.944], [8.715, 3.717, 15.115], [8.381, 7.132, 15.874], [1.374, 3.652, 17.761], [2.54, 10.136, 16.265], [4.38, 3.62, 14.403], [5.31, 5.578, 15.077], [2.832, 2.094, 16.061], [9.447, 1.723, 14.641], [0.308, 7.538, 13.77], [1.418, 1.027, 18.046], [3.964, 10.264, 14.819], [5.357, 9.528, 16.347], [5.158, 8.689, 18.307], [0.602, 1.294, 13.652], [4.27, 2.557, 10.978], [7.988, 0.529, 15.553], [0.791, 5.405, 13.105]]}, "structure_after_r2SCAN": {"cell_angstrom": [10.5, 10.5, 29.0], "elements": "O O O O O Si Si O Si Si Si Si O O O O O O Si O O O Si O Si Si O Si Si O O O O O O Si O O O O Si O O O O Si Si Si O O O Si Si Si O O O O O O O Si O O O Si O O Si Si O O Hf O O O Hf Hf O O O O Hf O O Hf O O Hf O Hf O O O Hf O O O O O Hf Hf O O O O O O O Hf O O O O O O O Hf Hf Hf Hf O O O O O Hf O O Hf Hf O O Hf Hf O O Hf Hf O Hf Hf O O O O O Sc Sc O Sc O La O O O O O Sc O Sc O Sc La", "tags": "00011101110100101100001110110011101000110001010010101100001001111000111112211211212111211122221112222112222221121112112221112222221211211211122111111111111111111111", "positions_angstrom": [[0.65, 7.372, 8.749], [7.923, 1.244, 8.977], [8.606, 9.774, 5.964], [1.64, 2.907, 13.551], [3.001, 0.198, 10.993], [7.702, 6.914, 10.146], [7.054, 9.508, 6.407], [6.417, 7.578, 10.814], [7.853, 2.842, 9.268], [5.039, 7.602, 11.668], [3.577, 5.791, 7.339], [5.045, 10.171, 13.421], [9.646, 9.429, 8.272], [1.666, 3.479, 5.412], [8.992, 7.878, 10.26], [0.365, 2.667, 7.51], [8.999, 4.014, 13.008], [2.439, 4.672, 15.283], [6.63, 6.561, 7.142], [2.725, 1.775, 7.034], [2.504, 6.864, 6.74], [7.392, 6.573, 8.587], [10.332, 8.472, 14.486], [0.595, 1.041, 11.596], [5.386, 3.667, 10.837], [6.426, 0.661, 8.715], [5.529, 0.465, 10.045], [8.049, 4.146, 11.716], [10.016, 9.482, 6.704], [9.395, 3.806, 5.64], [8.726, 3.184, 10.578], [8.141, 5.629, 11.061], [6.343, 10.08, 14.4], [0.58, 0.2, 6.521], [4.714, 5.085, 10.615], [1.262, 1.297, 7.524], [8.175, 3.65, 7.953], [7.003, 2.709, 5.713], [6.328, 3.296, 9.58], [3.762, 7.356, 10.663], [0.353, 3.848, 6.364], [1.536, 0.612, 8.952], [5.041, 6.431, 7.431], [8.803, 8.997, 14.618], [3.737, 4.37, 6.593], [1.151, 4.702, 16.268], [5.783, 1.675, 6.022], [3.136, 2.977, 6.028], [6.502, 3.749, 12.05], [4.432, 2.27, 5.295], [0.885, 9.744, 14.505], [7.929, 3.869, 6.366], [3.287, 5.822, 10.317], [1.441, 0.196, 10.516], [6.676, 9.743, 7.98], [6.801, 7.912, 6.237], [5.627, 1.62, 7.657], [6.175, 0.134, 5.581], [4.937, 1.049, 12.613], [0.434, 5.36, 6.98], [0.163, 8.031, 6.287], [10.243, 8.5, 9.464], [0.728, 9.235, 10.507], [5.06, 6.676, 12.978], [3.528, 7.851, 16.007], [0.928, 6.899, 7.193], [2.892, 5.455, 8.771], [7.207, 5.324, 6.255], [4.392, 1.008, 11.073], [2.927, 3.199, 14.497], [2.091, 5.37, 11.268], [6.308, 0.043, 17.248], [10.236, 2.039, 18.001], [1.52, -0.298, 21.254], [10.264, 7.807, 23.264], [4.917, 5.774, 17.639], [6.844, 7.373, 18.12], [3.267, 1.118, 21.738], [1.602, 8.516, 17.646], [10.205, 0.908, 19.64], [6.768, -0.251, 23.209], [8.686, 3.319, 17.43], [10.265, 6.367, 21.741], [3.142, 6.008, 19.589], [3.101, 3.488, 19.098], [8.529, 4.693, 19.075], [5.015, 7.482, 21.451], [3.288, 8.78, 19.491], [1.634, 9.943, 19.184], [3.775, -0.05, 17.261], [5.016, 8.955, 22.839], [8.527, 4.953, 21.255], [3.266, -0.251, 23.21], [8.513, 7.479, 21.453], [3.147, 1.923, 17.607], [3.303, 0.875, 19.558], [4.994, 2.778, 17.65], [6.762, 7.808, 23.267], [5.016, 2.233, 21.447], [6.768, 4.998, 23.21], [5.016, 3.704, 22.838], [1.484, 4.672, 19.23], [7.459, 5.2, 14.973], [10.269, 4.998, 23.214], [3.266, 5.0, 23.212], [3.267, 7.809, 23.265], [8.527, -0.298, 21.255], [1.518, 4.952, 21.255], [10.268, -0.253, 23.212], [10.276, 7.488, 17.948], [8.519, 8.528, 17.694], [8.517, 2.23, 21.452], [1.417, 5.86, 17.438], [10.314, 8.921, 19.381], [6.832, 3.575, 19.143], [1.516, 7.48, 21.454], [8.554, 6.086, 17.542], [3.345, 7.335, 17.992], [3.265, 6.369, 21.74], [6.764, 6.369, 21.741], [1.517, 8.954, 22.84], [6.824, 6.019, 19.608], [8.757, 0.737, 17.462], [10.304, 4.724, 15.423], [5.021, -0.294, 21.254], [10.268, 2.558, 23.262], [8.517, 8.953, 22.84], [6.765, 2.559, 23.263], [1.519, 2.23, 21.45], [1.519, 3.704, 22.839], [8.471, 9.991, 19.145], [3.269, 2.558, 23.264], [6.819, 8.837, 19.554], [4.968, 4.447, 19.1], [6.766, 1.12, 21.739], [10.312, 6.125, 19.544], [10.382, 7.579, 15.895], [8.52, 3.704, 22.839], [5.061, 10.034, 19.091], [6.792, 0.912, 19.556], [6.898, 2.042, 17.643], [10.268, 1.117, 21.738], [5.018, 4.954, 21.253], [10.274, 3.553, 19.421], [6.575, 7.567, 16.023], [4.964, 9.113, 12.227], [7.144, 2.172, 15.651], [8.553, 3.51, 15.025], [8.339, 6.856, 15.469], [1.253, 3.389, 17.284], [2.433, 9.575, 15.879], [4.316, 3.664, 13.942], [5.103, 5.602, 14.87], [2.93, 2.023, 15.616], [9.49, 1.573, 14.62], [0.012, 7.34, 13.376], [1.319, 0.762, 17.587], [3.875, 9.941, 14.528], [5.277, 9.244, 16.016], [5.086, 8.336, 17.945], [0.59, 1.182, 13.51], [4.181, 2.596, 10.836], [8.042, 0.327, 15.311], [0.62, 5.205, 12.833]]}, "run_times": ["melt and quench of 2 cells with the learned potential PET-MAD, 64 runs (164 atoms): 1,986 to 5,424 s each on 4 vCPUs (AMD EPYC, Intel Xeon).", "r²SCAN relaxation, 128 runs (164 atoms): 110 to 802 s each on 16 vCPUs (AMD EPYC, Intel Xeon).", "HSE06 single point, 4 runs (164 atoms): 373 to 626 s each on 16 vCPUs (AMD EPYC, Intel Xeon)."]}